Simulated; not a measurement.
{"step": "the O vacancy + H₂ → 2 H on its cations", "site": "a vacancy of O", "place": "6.6 Å into the amorphous In₃GaZn₂O₈ from interface 2, amorphous In₃GaZn₂O₈ over amorphous Al₂O₃", "stack": "amorphous Al₂O₃ on amorphous In₃GaZn₂O₈", "series": ["the reactions of one O vacancy (at O95, a vacancy of O) in a stack of amorphous Al₂O₃ on amorphous In₃GaZn₂O₈, by the reagent", "the step the O vacancy + H₂ → 2 H on its cations, at the O vacancy of amorphous In₃GaZn₂O₈ in a stack of amorphous Al₂O₃ on amorphous In₃GaZn₂O₈, by its depth at interface 2, amorphous In₃GaZn₂O₈ over amorphous Al₂O₃", "the O vacancy + H₂ → 2 H on its cations, at the vacancy that O95 leaves in a stack of amorphous Al₂O₃ on amorphous InGa₃Zn₂O₈, and in stacks made from the same glass, by the channel's share of In among In and Ga"], "model": "The clean cell has 270 atoms and is 11.0 × 11.0 Å in the plane. It repeats 15 Å of amorphous In₃GaZn₂O₈ and 12 Å of amorphous Al₂O₃, with no vacuum. The periodic stack has 15 Å of amorphous In₃GaZn₂O₈ and 12 Å of amorphous Al₂O₃, with two abrupt interfaces and no hydrogen. Both glasses were melted and quenched together, with walls to keep their cations from mixing, on the learned potential NEP89, and then annealed on the learned potential PET-MAD, while a restraint kept the layers from polarising along the normal. This one was chosen from 8 that r²SCAN relaxed, by their energies, gaps, built-in fields and odd coordinations. It was quenched as InGaZnO₄, and In then replaced half of the Ga, evenly in depth and on the sites with more neighbours. r²SCAN aged it by keeping whichever of 882 local disturbances lowered it, and relaxed its atoms and its period at a fixed area. The glass rearranged on that replacement, with atoms moving by up to 2.1 Å, so a site may have other neighbours than in the InGaZnO₄ stack. It is one model of many possible local structures.", "method": "Plane-wave PAW DFT in our DFT code, with waves that fade out about a cutoff of 510 eV and end at 561, the one k-point (¼, ¼, ¼) and 0.01 eV of Gaussian smearing. A model of springs sketched routes for this step, with its possible partners and the sides from which they meet. PET-MAD and another learned potential followed those, and proposed 4 routes. The meta-GGA r²SCAN took a single point at each one's top, and relaxed the ends of the lowest 3, with all atoms free in a fixed lattice. It ran a climbing-image nudged elastic band of five inner images on 2 of them, and the one with about the lowest top is given, with a preference for the named bonds and for low ends. The screened hybrid HSE06 then relaxed that route's ends and band again. The values in the double range-separated hybrid HISS are single points on HSE06's structures. The values in r²SCAN+rVV10 and the GGA RPBE are single points on r²SCAN's structures. The periodic images of each stage's fitted dipole are removed by this study's own model of layered dielectrics. Every functional's start, top and end were solved with a search for lower electronic states. This is one step at one site of one model, and another mechanism can be lower. The energies have no vibrations, tunnelling or temperature.", "known_errors": "Against 10 measured activation energies of H₂'s reaction with dangling bonds and of the H's loss, with zero-point terms, HSE06 was 0.35 eV off on average (16% of their size). That missed our marks, but beat predicting no change between like cases. The others' mean misses were: HISS 0.36 eV (17%), r²SCAN 0.39 eV (18%). At the Si and Ge of a channel, its barriers counted from H₂ in the gas were on average 0.33 eV too low (21%), and its energies to free an H atom 0.48 eV too high (18%). Some of the measured barriers count from H₂ dissolved in the oxide, which could move that first error by 0.1 eV (6%) either way. Those are all in Si, SiGe, SiC or SiO₂, and no other material's, passivant's or step's energy was checked. In 162 cases drawn at random, a wider search from another seed found a top over 0.1 eV lower in r²SCAN for 11, by up to 1.05 eV (65% of its barrier). In 124 cases, VASP's r²SCAN barrier on the same structures differed by 0.01 eV on average (0.9%). A site alone was relaxed once from the clean stack's structure, with no search for lower forms. ", "notes": ["In HSE06 and r²SCAN the start's H₂ is stretched, so it is bound to the site and not free.", "In HSE06 and r²SCAN the program warned that an end may lie above its minimum, which would make the barrier from it too low.", "In HSE06 an atom over 5 Å away moves by over 0.4 Å between the ends, so the energies may include a change in the stack itself.", "In HSE06 the path passes a well of at least 1.00 eV, so it is more than one step, and only one of its tops was climbed.", "In HSE06 the path dips at least 1.00 eV under its start on that side of the top, so the barrier from that dip is higher.", "In r²SCAN the path passes a well of at least 0.96 eV, so it is more than one step, and only one of its tops was climbed.", "In r²SCAN the path dips at least 0.96 eV under its start on that side of the top, so the barrier from that dip is higher.", "The two paths differ in whether Ga18–O129, In31–O218, In38–In39, In38–O138, Zn43–O129, Zn48–O67, Zn53–O102, Ga18–O85, In21–O67, In29–O245, In30–O140, In33–O127, In38–O132, In39–O102, Zn41–O81, Zn53–O129 and Zn57–H272 change, so some of the functionals' spread may come from that.", "HSE06's start relaxed to another structure than r²SCAN's, with an atom over 0.7 Å away, so their reaction energies and the barriers from there can't be compared.", "In HSE06 and HISS the start has spin or a change of bonds elsewhere in the stack. Its energy then depends on this thin cell, so no barrier or reaction energy uses it.", "In r²SCAN, r²SCAN+rVV10 and RPBE the start has two electrons in the stack's own bands, or on atoms further from the site. Its energy then may depend on this thin cell, so no barrier or reaction energy uses it."], "conventions": "The reaction energy is the end's less the start's. Each is this route's own local minimum, with the reactants or the products side by side, and their lowest form can lie well under it. Atoms keep their numbers in the clean stack, but for added ones and the site's own H, which follow those, and z runs across the layers. Each near atom is given in one periodic image, so a bond may cross the cell's edge. An IAO charge is an atom's charge in our DFT code's intrinsic atomic orbitals.", "bonds_in_HSE06": {"broken": ["In17–O245", "Ga18–O129", "In23–O127", "In23–O258", "In31–O218", "In38–In39", "In38–O138", "Zn43–O129", "Zn48–O67", "Zn53–O102", "Zn60–H271", "H271–H272"], "formed": ["In17–H271", "Ga18–O85", "In21–O67", "In23–O232", "In23–O238", "In23–H271", "In29–O245", "In30–O140", "In33–O127", "In38–O132", "In39–O102", "Zn41–O81", "Zn43–O245", "Zn53–O129", "Zn60–H272"]}, "reverse_barrier_eV": {"HSE06": 1.17, "HISS": 1.4, "r²SCAN": 1.05, "r²SCAN+rVV10": 1.02, "RPBE": 0.79}, "eV over the neutral site alone and H₂ in the gas": {"end": {"HSE06": 1.56, "HISS": 1.33, "r²SCAN": 0.62, "r²SCAN+rVV10": 0.53, "RPBE": 1.36}}, "agreement_of_the_functionals": "The hybrids' path and the others' join different structures, so their values can't be compared.", "paths": {"HSE06": {"distance_along_it_angstrom": [0.0, 3.95, 5.35, 9.18, 12.79, 15.15, 16.74], "uncorrected_energy_eV": [0.0, -0.39, -1.0, -0.03, 1.29, 1.73, 0.57], "lengths_angstrom": {"In13–H271": [2.65, 2.43, 2.43, 2.79, 2.52, 2.37, 2.4], "In17–O245": [2.18, 3.34, 3.22, 2.23, 2.22, 3.26, 3.36], "In17–H271": [2.78, 2.39, 2.71, 3.07, 2.12, 1.86], "Ga18–O85": [2.31, 2.15, 2.24, 2.33, 2.0, 1.9, 1.89], "Ga18–O129": [1.9, 1.92, 1.91, 1.9, 2.12, 2.39, 2.41], "In21–O67": [2.87, 2.96, 2.34, 2.94, 2.29, 2.25, 2.27], "In23–O127": [2.07, 2.07, 2.13, 2.07, 3.12, 3.45, 3.44], "In23–O232": [3.11, 2.77, 2.6, 3.12, 2.45, 2.39, 2.21], "In23–O238": [3.62, 3.3, 3.05, 3.59, 2.24, 2.36, 2.24], "In23–O258": [2.07, 2.11, 2.18, 2.08, 2.22, 2.37, 2.82], "In23–H271": [2.87, 3.08, 3.33, 2.81, 2.58, 2.03, 1.94], "In29–O245": [2.64, 2.28, 2.44, 2.62, 2.37, 2.24, 2.23], "In30–O140": [2.63, 3.69, 3.75, 2.77, 2.51, 2.33, 2.29], "In31–O218": [2.32, 2.38, 2.39, 2.32, 2.49, 2.71, 2.63], "In33–O127": [2.85, 3.09, 3.18, 2.92, 2.19, 2.12, 2.12], "In38–In39": [2.8, 2.83, 2.82, 2.82, 3.69, 3.94, 3.93], "In38–O132": [3.21, 3.26, 3.18, 3.26, 2.26, 2.27, 2.28], "In38–O138": [2.33, 2.33, 2.39, 2.29, 2.31, 2.72, 2.7], "In39–O102": [2.85, 2.87, 2.82, 2.92, 2.19, 2.15, 2.15], "Zn41–O81": [2.84, 2.92, 2.82, 2.22, 2.19, 2.24], "Zn43–O129": [2.26, 2.28, 2.18, 2.32, 3.03, 2.87, 2.93], "Zn43–O245": [3.28, 2.21, 2.37, 3.14, 3.2, 2.09, 2.11], "Zn48–O67": [2.18, 2.13, 2.64, 2.17, 2.75, 2.72], "Zn53–O102": [2.06, 2.17, 2.12, 2.14, 3.23, 3.39, 3.38], "Zn53–O129": [3.26, 3.0, 3.13, 3.1, 2.06, 1.98, 1.98], "Zn60–H271": [1.89, 2.68, 1.87, 1.98, 2.18, 3.22], "Zn60–H272": [2.06, 2.83, 3.08, 1.97, 1.98, 1.65, 1.59], "H271–H272": [0.78, 0.81, 1.5, 0.78, 0.75, 1.07, 2.39]}}, "r²SCAN": {"distance_along_it_angstrom": [0.0, 3.95, 5.91, 10.08, 10.8, 12.98, 14.54], "uncorrected_energy_eV": [0.0, -0.29, -0.96, 0.56, 0.57, 1.28, 0.24], "lengths_angstrom": {"In13–H271": [2.55, 2.47, 2.49, 2.68, 2.58, 2.38, 2.39], "In17–O245": [2.25, 3.53, 3.32, 2.25, 2.23, 3.17, 3.29], "In17–H271": [2.79, 2.14, 2.51, 2.87, 2.97, 2.12, 1.87], "In23–O127": [2.2, 2.1, 3.46, 2.76, 3.07, 3.44, 3.43], "In23–O232": [3.35, 2.82, 2.38, 2.5, 2.44, 2.42, 2.23], "In23–O238": [3.83, 3.37, 2.19, 2.53, 2.27, 2.34, 2.23], "In23–O258": [2.11, 2.12, 2.36, 2.19, 2.22, 2.35, 2.82], "In23–H271": [3.15, 3.12, 3.1, 2.58, 2.58, 2.02, 1.92], "Zn43–O245": [3.26, 2.12, 2.32, 3.12, 3.14, 2.14, 2.14], "Zn57–H272": [2.87, 4.1, 4.34, 2.78, 2.71, 2.22, 1.89], "Zn60–H271": [1.93, 2.78, 1.93, 1.96, 2.21, 3.2], "Zn60–H272": [2.27, 2.77, 3.13, 1.96, 1.96, 1.64, 1.58], "H271–H272": [0.78, 0.76, 1.43, 0.75, 0.75, 1.08, 2.42]}}}, "hydrogen's_vibrations_in_r²SCAN": {"moving_atoms_with_all_others_held": ["H271", "H272"], "harmonic_modes_per_cm": {"start": [539, 566, 695, 829, 988, 3570], "top": ["935i", 511, 732, 1024, 1188, 1591], "end": [525, 616, 825, 1116, 1420, 1860], "H₂ in the gas": [4437]}, "zero_point_energy_to_add_eV": {"barrier": {"H": -0.133, "D": -0.094}, "top_over_H₂_in_the_gas": {"H": 0.04, "D": 0.03}, "reverse_barrier": {"H": -0.082, "D": -0.058}, "reaction_energy": {"H": -0.051, "D": -0.036}}}, "rates": {"about": "Estimates as (kT/h) exp(−barrier/kT), with any zero-point term above, and with no entropy or tunnelling. They are for atoms that already lie as at that end, so the supply of a reactant isn't in them. A barrier under 0.15 eV has none, nor has a path with no top between its ends, or an end that is held or that lies over a dip. The isotope ratio is from the harmonic partition functions of the modes above. An error of 0.1 eV is a factor of 18 at 125 °C, and of 6 at 400 °C.", "reverse at 125 °C": {"log10_per_second": {"HSE06": -0.9, "HISS": -3.8, "r²SCAN": 0.7, "r²SCAN+rVV10": 1.0, "RPBE": 4.0}, "rate_over_that_with_D_for_every_moving_H": 2.1}, "reverse at 400 °C": {"log10_per_second": {"HSE06": 5.0, "HISS": 3.3, "r²SCAN": 5.9, "r²SCAN+rVV10": 6.1, "RPBE": 7.8}, "rate_over_that_with_D_for_every_moving_H": 1.7}}, "electrons_in_HSE06": {"gap of amorphous In₃GaZn₂O₈, eV": 2.26, "start": {"iao_charges": {"H271": -0.09, "H272": 0.09, "Zn60": 1.51, "In23": 1.15, "In17": 1.15, "In13": 1.16}}, "top": {"iao_charges": {"H271": -0.01, "H272": -0.32, "Zn60": 1.48, "In23": 0.97, "In17": 0.88, "In13": 1.15}, "localised orbitals over the valence edge of amorphous In₃GaZn₂O₈": [{"eV": 1.68, "spin": "both", "filling": 1.0, "largest_shares": {"H272": 0.17, "H271": 0.14, "In17": 0.1, "O238": 0.09}}]}, "end": {"iao_charges": {"H271": -0.22, "H272": -0.47, "Zn60": 1.47, "In23": 1.05, "In17": 1.06, "In13": 1.15}, "localised orbitals over the valence edge of amorphous In₃GaZn₂O₈": [{"eV": 0.48, "spin": "both", "filling": 1.0, "largest_shares": {"O140": 0.19, "H272": 0.17, "O258": 0.08, "O242": 0.07}}]}}, "ends_in_HSE06": {"start": [{"atom": "H271", "bonds_angstrom": {"H272": 0.778, "Zn60": 1.893}, "bond_angles_degrees": [91.4]}, {"atom": "H272", "bonds_angstrom": {"H271": 0.778}}, {"atom": "Zn60", "bonds_angstrom": {"H271": 1.893, "O126": 1.897, "O263": 1.905, "O64": 1.972}, "bond_angles_degrees": [91.5, 94.6, 97.1, 106.7, 109.0, 147.2]}, {"atom": "In23", "bonds_angstrom": {"O227": 2.05, "O140": 2.056, "O127": 2.065, "O258": 2.071}, "bond_angles_degrees": [85.6, 88.5, 94.9, 119.8, 130.2, 142.5]}, {"atom": "In17", "bonds_angstrom": {"O131": 2.14, "O238": 2.163, "O245": 2.18, "O75": 2.183, "O243": 2.218, "O64": 2.296}}, {"atom": "In13", "bonds_angstrom": {"O140": 2.038, "O245": 2.08, "O129": 2.099, "O85": 2.105, "O258": 2.291}}], "end": [{"atom": "H271", "bonds_angstrom": {"In17": 1.858, "In23": 1.937}, "bond_angles_degrees": [117.3]}, {"atom": "H272", "bonds_angstrom": {"Zn60": 1.589}}, {"atom": "Zn60", "bonds_angstrom": {"H272": 1.589, "O126": 1.969, "O263": 1.97, "O64": 1.995}, "bond_angles_degrees": [91.4, 102.6, 103.6, 108.5, 111.0, 138.3]}, {"atom": "In23", "bonds_angstrom": {"H271": 1.937, "O227": 2.026, "O140": 2.117, "O232": 2.214, "O238": 2.235}}, {"atom": "In17", "bonds_angstrom": {"H271": 1.858, "O131": 2.076, "O75": 2.138, "O243": 2.199, "O64": 2.258, "O238": 2.279}}, {"atom": "In13", "bonds_angstrom": {"O129": 2.093, "O140": 2.098, "O245": 2.145, "O258": 2.176, "O85": 2.202}}]}, "near_atoms_in_HSE06_angstrom": {"start": {"H272": [0.2, 0.81, -1.22], "H271": [0.01, 0.61, -0.5], "Zn60": [0.36, -1.22, -0.86], "O140": [-1.37, 1.35, 0.85], "Zn57": [-2.43, 0.17, -0.37], "In13": [0.29, 1.35, 2.03], "In23": [-1.1, 3.21, 0.02], "O263": [0.5, -2.1, 0.83], "O64": [2.32, -0.98, -0.95], "O232": [-2.03, 1.07, -2.05], "O126": [-0.34, -1.25, -2.62], "O245": [2.07, 0.92, 1.04], "O68": [-2.44, -1.8, -0.05], "In17": [2.64, 1.29, -1.03], "O129": [-0.09, -0.16, 3.44], "In29": [2.62, 1.07], "O238": [1.09, 1.73, -2.47], "O258": [0.4, 3.55, 1.41], "Ga16": [-1.38, 0.06, -3.41], "O91": [-0.69, -3.79], "In30": [-3.45, 1.42, 2.47], "O227": [-0.82, 3.75, -1.94], "O131": [3.57, 0.44, -2.76], "O85": [1.15, 1.95, 3.86], "Zn53": [-3.0, -1.41, 4.22], "O81": [-1.99, -2.48, 2.96], "Zn50": [2.15, 4.11, 0.52], "O78": [-1.83, 2.15, 3.51], "Zn43": [2.01, 0.15, 4.23], "O75": [4.6, 1.59, -0.1], "O127": [-3.1, 3.53, -0.34], "O243": [2.98, 3.48, -1.13], "Ga18": [-0.78, 1.04, 4.74], "Zn58": [0.57, 3.42, -3.28], "In6": [1.45, 3.9, 3.38], "O218": [-4.34, -0.09, 3.71], "O132": [0.44, -4.26, 2.55], "Zn41": [-1.24, -5.11, 2.98], "In38": [3.42, -3.7, 3.61], "In33": [5.08, 3.58, -0.82], "In21": [5.16, -3.94, 0.27], "In39": [4.94, -1.35, 3.52], "O102": [-4.15, -2.99, 4.86], "O138": [2.62, -3.59, 5.8], "In31": [-5.48, 1.47, 4.99], "Zn48": [4.79, 4.28, -3.92], "O67": [4.81, 5.43, -2.07]}, "top, those over 0.1 Å from the start": {"H272": [0.0, 0.0, 0.0], "H271": [0.76, 0.71, -0.25], "Zn60": [0.47, -1.38, -0.77], "O140": [-1.43, 1.51, 0.88], "Zn57": [-2.27, 0.1, -0.23], "In13": [0.26, 1.15, 2.03], "In23": [-0.25, 2.43, -0.67], "O263": [0.68, -2.4, 0.88], "O64": [2.44, -1.02, -0.82], "O232": [-1.8, 1.09, -1.91], "O126": [-0.23, -1.27, -2.57], "O245": [2.21, 0.29, 2.0], "O68": [-2.38, -1.86, 0.09], "O129": [-0.4, -0.44, 3.19], "In29": [2.76, -1.72, 1.17], "O238": [1.02, 2.04, -2.63], "O258": [0.61, 3.24, 1.38], "Ga16": [-1.31, 0.03, -3.34], "In30": [-3.26, 1.53, 2.32], "O227": [-0.98, 3.81, -1.94], "O131": [3.49, 0.49, -2.74], "O85": [0.99, 1.75, 3.99], "Zn53": [-2.15, -1.05, 3.89], "O81": [-1.83, -2.86, 3.07], "Zn50": [2.29, 3.93, 0.55], "O78": [-1.78, 2.21, 3.59], "Zn43": [2.29, 0.05, 4.07], "O75": [4.53, 1.45, -0.03], "O127": [-3.56, 3.36, -0.48], "O243": [3.27, 3.51, -1.12], "Ga18": [-0.64, 1.27, 4.85], "Zn58": [0.45, 3.72, -3.41], "In6": [1.23, 3.72, 3.34], "O218": [-3.8, -0.15, 3.59], "O132": [0.76, -4.52, 2.56], "Zn41": [-1.37, -5.0, 3.08], "In38": [2.92, -4.27, 3.2], "In33": [5.34, 3.5, -0.73], "In21": [5.23, -4.06, 0.09], "In39": [5.62, -1.4, 3.35], "O102": [-4.82, -2.96, 4.72], "O138": [2.57, -3.87, 5.87], "Zn48": [4.83, 4.22, -4.07], "O67": [4.92, 5.69, -1.75]}, "end, those over 0.1 Å from the start": {"H272": [-0.25, 0.1, -0.13], "H271": [1.38, 1.85, -0.02], "Zn60": [0.5, -1.16, -0.74], "O140": [-1.47, 1.62, 0.88], "Zn57": [-2.21, 0.04, -0.15], "In13": [0.26, 1.23, 2.01], "In23": [-0.36, 2.17, -0.83], "O263": [0.7, -2.34, 0.82], "O64": [2.47, -0.85, -0.82], "O232": [-1.89, 1.04, -1.97], "O126": [-0.19, -1.26, -2.58], "O245": [2.2, 0.32, 1.98], "O68": [-2.42, -1.9, 0.08], "In17": [2.77, 1.36, -1.15], "O129": [-0.44, -0.39, 3.12], "In29": [2.76, -1.68, 1.17], "O238": [1.05, 1.9, -2.55], "O258": [0.57, 3.34, 1.56], "Ga16": [-1.33, -0.03, -3.36], "In30": [-3.25, 1.57, 2.32], "O227": [-0.93, 3.71, -2.01], "O131": [3.53, 0.46, -2.86], "O85": [0.99, 1.72, 4.02], "Zn53": [-2.17, -1.02, 3.87], "O81": [-1.84, -2.83, 3.07], "Zn50": [2.19, 3.89, 0.58], "O78": [-1.78, 2.23, 3.62], "Zn43": [2.29, 0.07, 4.07], "O75": [4.59, 1.45, -0.04], "O127": [-3.56, 3.38, -0.52], "O243": [3.26, 3.51, -1.09], "Ga18": [-0.65, 1.27, 4.85], "Zn58": [0.55, 3.67, -3.39], "In6": [1.27, 3.7, 3.44], "O218": [-3.82, -0.11, 3.63], "O132": [0.73, -4.43, 2.57], "Zn41": [-1.33, -5.01, 3.07], "In38": [2.91, -4.23, 3.21], "In33": [5.33, 3.53, -0.73], "In21": [5.23, -4.06, 0.11], "In39": [5.62, -1.39, 3.35], "O102": [-4.81, -2.94, 4.73], "O138": [2.58, -3.83, 5.86], "Zn48": [4.78, 4.21, -4.05], "O67": [4.9, 5.67, -1.75]}}, "other_routes_in_r²SCAN": ["Its top lies 0.01 eV over the given one's."], "run_times": ["r²SCAN relaxation in our DFT code (270 atoms): 64 s on 16 vCPUs (AMD EPYC).", "r²SCAN single point with a search for lower states in our DFT code, 5 runs (269 to 271 atoms): 129 to 218 s each on 16 vCPUs (AMD EPYC, Intel Xeon).", "sketches of the reaction's routes from a model of springs: 6 s on 2 vCPUs (AMD EPYC).", "searches for saddles and their ends with a learned potential, and not DFT (271 atoms): 93 s on one shared H100.", "r²SCAN single point in our DFT code, 4 runs (271 atoms): 46 to 66 s each on 16 vCPUs (AMD EPYC, Intel Xeon).", "r²SCAN relaxation of a reaction's end in our DFT code, 9 runs (269 to 271 atoms): 90 to 319 s each on 16 vCPUs (AMD EPYC, Intel Xeon).", "search of the reaction's routes with the learned potential PET-MAD (271 atoms): 961 s on 16 vCPUs (Intel Xeon).", "r²SCAN elastic band in our DFT code, 2 runs (271 atoms): 1,501 to 2,006 s each on 16 vCPUs (AMD EPYC, Intel Xeon).", "HSE06 relaxation in our DFT code (270 atoms): 32 s on one H200.", "HSE06 single point with a search for lower states in our DFT code (270 atoms): 598 s on 32 vCPUs (AMD EPYC).", "HSE06 relaxation of a reaction's end in our DFT code, 3 runs (269 to 271 atoms): 19 to 46 s each on one H200.", "HSE06 elastic band in our DFT code (271 atoms): 221 s on one H200.", "HSE06 single point with a search for lower states in our DFT code, 4 runs (269 to 271 atoms): 35 to 41 s each on one H200.", "HISS single point with a search for lower states in our DFT code, 4 runs (269 to 271 atoms): 54 to 89 s each on one H200.", "HISS single point with a search for lower states in our DFT code (270 atoms): 909 s on 32 vCPUs (Intel Xeon).", "RPBE single point with a search for lower states in our DFT code, 5 runs (269 to 271 atoms): 95 to 222 s each on 16 vCPUs (AMD EPYC, Intel Xeon).", "r²SCAN+rVV10 single point with a search for lower states in our DFT code, 5 runs (269 to 271 atoms): 120 to 283 s each on 16 vCPUs (AMD EPYC, Intel Xeon).", "r²SCAN displacements of hydrogen in our DFT code, 3 runs (271 atoms): 259 to 286 s each on 16 vCPUs (AMD EPYC)."]}